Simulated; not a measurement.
{"material": "amorphous Ti₀.₇Si₀.₃O₂ on 4H-SiC", "family": "amorphous insulators on GaN and silicon carbide", "design": {"channel": "4H-SiC", "host": "Ti", "guest": "Si", "share": 0.3, "nitrogen": 0}, "what": "one periodic stack of amorphous Ti₀.₇Si₀.₃O₂ and 4H-SiC(0001), with two interfaces", "formula": "Ti23C120H24O78Si130", "method": "Quenched from the melt with the learned potential PET-MAD, and partly relaxed in r²SCAN with the channel's inner planes held. The barriers use this stack's line-up, HSE06 edges for the channel, and dielectric-dependent PBE0 edges for the vibrating glass. The channel is two mirrored halves, whose backs are capped with hydrogen and face each other across a gap.", "check_against_measurements": {"summary": "Barriers for holes were compared with 18 photoemission values from three groups, mostly of simple oxides on GaN. A change of insulator within one group's values was 0.63 eV off, against 1.03 eV for predicting no change, but among the metal oxides alone it was hardly better than predicting no change. Barriers for electrons failed the same check (1.6 eV off, no better than no change), and oxynitrides, the interface's own dipole and the other properties are unchecked.", "properties": {"barrier for holes": {"bar": "missed, with an error in a change of 0.63 eV, where 0.5 was allowed and predicting no change gives 1.03", "least_change_taken_as_resolved": "0.65 eV"}}, "failed": {"barrier for electrons": "an error in a change of 1.63 eV, against a bar of 0.50 and 1.60 for predicting no change"}}, "known_limit": "Against 12 measured cases on GaN and SiC, ten of this method's conduction edges were within about 0.8 eV, as often high as low. MgO's was about 3 eV too low, and that of an oxide of Al and Ti 1.5 eV too high. So a change in the barrier for electrons between insulators was no better than predicting none.", "caveats": ["By our own rule, a cell is partly crystallised if its cations' strongest Bragg peak is over half a perfect crystal's. Glassy ones have 0.15 to 0.4 of it, and some lie between.", "The hybrid's gaps of these glasses can miss those of real films by about 2 eV either way. Silica's is 9.9 eV against a measured 8.9 (Afanas'ev and Stesmans, 2000), and MgO's barriers on GaN are 2.3 eV for holes and 0.1 for electrons, against a measured 1.2 and 2.8 (Supardan and colleagues, 2019)."], "quench_ps": 13.8, "partly_crystallised": false, "strongest_bragg_peak_of_the_cations": 0.24, "barriers_ev": {"electrons": -0.088, "holes": 2.853}, "r2scan_gap_at_one_k_point_ev": 1.28, "largest_force_left_ev_angstrom": 0.067, "structure_from_learned_potential": {"lattice_angstrom": [[9.228, 5.328, 0.0], [-9.228, 5.328, 0.0], [0.0, 0.0, 46.087]], "sites_fractional": [["Si", 0.0019, 0.5091, 0.5933], ["Si", 0.17, 0.8402, 0.5948], ["Si", 0.9948, 0.9956, 0.5969], ["Si", 0.1599, 0.333, 0.5946], ["Si", 0.3294, 0.6661, 0.5936], ["Si", 0.3336, 0.1677, 0.5942], ["Si", 0.4946, 0.497, 0.5961], ["Si", 0.666, 0.8371, 0.5948], ["Si", 0.5036, 0.0026, 0.5939], ["Si", 0.6721, 0.3399, 0.5955], ["Si", 0.8351, 0.6693, 0.5955], ["Si", 0.8335, 0.1692, 0.5903], ["C", 0.168, 0.6727, 0.5802], ["C", 0.3369, 0.0031, 0.5806], ["C", 0.1627, 0.1659, 0.5823], ["C", 0.3301, 0.4982, 0.5814], ["C", 0.4986, 0.8328, 0.5808], ["C", 0.5019, 0.3356, 0.5818], ["C", 0.6643, 0.667, 0.583], ["C", 0.833, 0.9993, 0.5802], ["C", 0.6662, 0.171, 0.5802], ["C", 0.8341, 0.5044, 0.5804], ["C", 0.0004, 0.8351, 0.5813], ["C", 0.0003, 0.3399, 0.5797], ["Si", 0.1668, 0.668, 0.5397], ["Si", 0.3339, 0.0003, 0.5399], ["Si", 0.1653, 0.166, 0.5407], ["Si", 0.3328, 0.4992, 0.5402], ["Si", 0.4997, 0.8331, 0.5399], ["Si", 0.5006, 0.334, 0.5405], ["Si", 0.6661, 0.6665, 0.5409], ["Si", 0.8336, 0.999, 0.5397], ["Si", 0.6659, 0.1677, 0.5396], ["Si", 0.8334, 0.5008, 0.5399], ["Si", 0.0, 0.8338, 0.5404], ["Si", 0.0006, 0.335, 0.5393], ["C", 0.1667, 0.5, 0.5264], ["C", 0.3333, 0.8333, 0.5264], ["C", 0.1667, 1.0, 0.5264], ["C", 0.3333, 0.3333, 0.5264], ["C", 0.5, 0.6667, 0.5264], ["C", 0.5, 0.1667, 0.5264], ["C", 0.6667, 0.5, 0.5264], ["C", 0.8333, 0.8333, 0.5264], ["C", 0.6667, 1.0, 0.5264], ["C", 0.8333, 0.3333, 0.5264], ["C", 0.0, 0.6667, 0.5264], ["C", 0.0, 0.1667, 0.5264], ["Si", 0.1667, 0.5, 0.4854], ["Si", 0.3333, 0.8333, 0.4854], ["Si", 0.1667, 1.0, 0.4854], ["Si", 0.3333, 0.3333, 0.4854], ["Si", 0.5, 0.6667, 0.4854], ["Si", 0.5, 0.1667, 0.4854], ["Si", 0.6667, 0.5, 0.4854], ["Si", 0.8333, 0.8333, 0.4854], ["Si", 0.6667, 1.0, 0.4854], ["Si", 0.8333, 0.3333, 0.4854], ["Si", 0.0, 0.6667, 0.4854], ["Si", 0.0, 0.1667, 0.4854], ["C", 0.1667, 0.6667, 0.4717], ["C", 0.3333, 0.0, 0.4717], ["C", 0.1667, 0.1667, 0.4717], ["C", 0.3333, 0.5, 0.4717], ["C", 0.5, 0.8333, 0.4717], ["C", 0.5, 0.3333, 0.4717], ["C", 0.6667, 0.6667, 0.4717], ["C", 0.8333, 0.0, 0.4717], ["C", 0.6667, 0.1667, 0.4717], ["C", 0.8333, 0.5, 0.4717], ["C", 0.0, 0.8333, 0.4717], ["C", 0.0, 0.3333, 0.4717], ["Si", 0.1667, 0.6667, 0.4307], ["Si", 0.3333, 0.0, 0.4307], ["Si", 0.1667, 0.1667, 0.4307], ["Si", 0.3333, 0.5, 0.4307], ["Si", 0.5, 0.8333, 0.4307], ["Si", 0.5, 0.3333, 0.4307], ["Si", 0.6667, 0.6667, 0.4307], ["Si", 0.8333, 0.0, 0.4307], ["Si", 0.6667, 0.1667, 0.4307], ["Si", 0.8333, 0.5, 0.4307], ["Si", 0.0, 0.8333, 0.4307], ["Si", 0.0, 0.3333, 0.4307], ["C", 1.0, 0.5, 0.4172], ["C", 0.1667, 0.8333, 0.4172], ["C", 0.0, 0.0, 0.4172], ["C", 0.1667, 0.3333, 0.4172], ["C", 0.3333, 0.6667, 0.4172], ["C", 0.3333, 0.1667, 0.4172], ["C", 0.5, 0.5, 0.4172], ["C", 0.6667, 0.8333, 0.4172], ["C", 0.5, 1.0, 0.4172], ["C", 0.6667, 0.3333, 0.4172], ["C", 0.8333, 0.6667, 0.4172], ["C", 0.8333, 0.1667, 0.4172], ["Si", 1.0, 0.5, 0.3761], ["Si", 0.1667, 0.8333, 0.3761], ["Si", 0.0, 0.0, 0.3761], ["Si", 0.1667, 0.3333, 0.3761], ["Si", 0.3333, 0.6667, 0.3761], ["Si", 0.3333, 0.1667, 0.3761], ["Si", 0.5, 0.5, 0.3761], ["Si", 0.6667, 0.8333, 0.3761], ["Si", 0.5, 1.0, 0.3761], ["Si", 0.6667, 0.3333, 0.3761], ["Si", 0.8333, 0.6667, 0.3761], ["Si", 0.8333, 0.1667, 0.3761], ["C", 0.1667, 0.6667, 0.3624], ["C", 0.3333, 0.0, 0.3624], ["C", 0.1667, 0.1667, 0.3624], ["C", 0.3333, 0.5, 0.3624], ["C", 0.5, 0.8333, 0.3624], ["C", 0.5, 0.3333, 0.3624], ["C", 0.6667, 0.6667, 0.3624], ["C", 0.8333, 0.0, 0.3624], ["C", 0.6667, 0.1667, 0.3624], ["C", 0.8333, 0.5, 0.3624], ["C", 0.0, 0.8333, 0.3624], ["C", 0.0, 0.3333, 0.3624], ["H", 0.1667, 0.6667, 0.3392], ["H", 0.3333, 0.0, 0.3392], ["H", 0.1667, 0.1667, 0.3392], ["H", 0.3333, 0.5, 0.3392], ["H", 0.5, 0.8333, 0.3392], ["H", 0.5, 0.3333, 0.3392], ["H", 0.6667, 0.6667, 0.3392], ["H", 0.8333, 0.0, 0.3392], ["H", 0.6667, 0.1667, 0.3392], ["H", 0.8333, 0.5, 0.3392], ["H", 0.0, 0.8333, 0.3392], ["H", 0.0, 0.3333, 0.3392], ["Si", 0.9983, 0.5002, 0.0008], ["Si", 0.1643, 0.8388, 0.9975], ["Si", 0.0008, 0.0013, 0.9992], ["Si", 0.1632, 0.3341, 0.0002], ["Si", 0.3332, 0.6698, 0.9998], ["Si", 0.3309, 0.1698, 0.9997], ["Si", 0.5005, 0.5012, 0.9987], ["Si", 0.6642, 0.8341, 0.0002], ["Si", 0.4984, 0.0016, 0.0019], ["Si", 0.6632, 0.3352, 0.9989], ["Si", 0.8293, 0.6664, 0.9988], ["Si", 0.8345, 0.17, 0.0007], ["C", 0.166, 0.671, 0.0122], ["C", 0.3317, 0.0022, 0.0133], ["C", 0.1651, 0.1688, 0.0138], ["C", 0.3327, 0.5017, 0.0123], ["C", 0.4988, 0.8349, 0.0147], ["C", 0.4981, 0.3344, 0.0134], ["C", 0.6649, 0.6684, 0.0134], ["C", 0.8325, 0.0008, 0.0127], ["C", 0.6659, 0.1693, 0.013], ["C", 0.8309, 0.5005, 0.0132], ["C", 0.9971, 0.8327, 0.0128], ["C", 0.9993, 0.3349, 0.0153], ["Si", 0.1666, 0.6679, 0.054], ["Si", 0.3326, 0.0002, 0.0544], ["Si", 0.1664, 0.1671, 0.0545], ["Si", 0.3334, 0.5002, 0.0541], ["Si", 0.4997, 0.8332, 0.0551], ["Si", 0.4997, 0.3336, 0.0543], ["Si", 0.6665, 0.667, 0.0543], ["Si", 0.8335, 0.9999, 0.0543], ["Si", 0.6667, 0.1677, 0.0545], ["Si", 0.8326, 0.5001, 0.0543], ["Si", 0.9995, 0.8329, 0.054], ["Si", 1.0, 0.3334, 0.0552], ["C", 0.1667, 0.5, 0.0682], ["C", 0.3333, 0.8333, 0.0682], ["C", 0.1667, 1.0, 0.0682], ["C", 0.3333, 0.3333, 0.0682], ["C", 0.5, 0.6667, 0.0682], ["C", 0.5, 0.1667, 0.0682], ["C", 0.6667, 0.5, 0.0682], ["C", 0.8333, 0.8333, 0.0682], ["C", 0.6667, 1.0, 0.0682], ["C", 0.8333, 0.3333, 0.0682], ["C", 0.0, 0.6667, 0.0682], ["C", 0.0, 0.1667, 0.0682], ["Si", 0.1667, 0.5, 0.1093], ["Si", 0.3333, 0.8333, 0.1093], ["Si", 0.1667, 1.0, 0.1093], ["Si", 0.3333, 0.3333, 0.1093], ["Si", 0.5, 0.6667, 0.1093], ["Si", 0.5, 0.1667, 0.1093], ["Si", 0.6667, 0.5, 0.1093], ["Si", 0.8333, 0.8333, 0.1093], ["Si", 0.6667, 1.0, 0.1093], ["Si", 0.8333, 0.3333, 0.1093], ["Si", 0.0, 0.6667, 0.1093], ["Si", 0.0, 0.1667, 0.1093], ["C", 0.1667, 0.6667, 0.1229], ["C", 0.3333, 0.0, 0.1229], ["C", 0.1667, 0.1667, 0.1229], ["C", 0.3333, 0.5, 0.1229], ["C", 0.5, 0.8333, 0.1229], ["C", 0.5, 0.3333, 0.1229], ["C", 0.6667, 0.6667, 0.1229], ["C", 0.8333, 0.0, 0.1229], ["C", 0.6667, 0.1667, 0.1229], ["C", 0.8333, 0.5, 0.1229], ["C", 0.0, 0.8333, 0.1229], ["C", 0.0, 0.3333, 0.1229], ["Si", 0.1667, 0.6667, 0.1639], ["Si", 0.3333, 0.0, 0.1639], ["Si", 0.1667, 0.1667, 0.1639], ["Si", 0.3333, 0.5, 0.1639], ["Si", 0.5, 0.8333, 0.1639], ["Si", 0.5, 0.3333, 0.1639], ["Si", 0.6667, 0.6667, 0.1639], ["Si", 0.8333, 0.0, 0.1639], ["Si", 0.6667, 0.1667, 0.1639], ["Si", 0.8333, 0.5, 0.1639], ["Si", 0.0, 0.8333, 0.1639], ["Si", 0.0, 0.3333, 0.1639], ["C", 1.0, 0.5, 0.1774], ["C", 0.1667, 0.8333, 0.1774], ["C", 0.0, 0.0, 0.1774], ["C", 0.1667, 0.3333, 0.1774], ["C", 0.3333, 0.6667, 0.1774], ["C", 0.3333, 0.1667, 0.1774], ["C", 0.5, 0.5, 0.1774], ["C", 0.6667, 0.8333, 0.1774], ["C", 0.5, 1.0, 0.1774], ["C", 0.6667, 0.3333, 0.1774], ["C", 0.8333, 0.6667, 0.1774], ["C", 0.8333, 0.1667, 0.1774], ["Si", 1.0, 0.5, 0.2185], ["Si", 0.1667, 0.8333, 0.2185], ["Si", 0.0, 0.0, 0.2185], ["Si", 0.1667, 0.3333, 0.2185], ["Si", 0.3333, 0.6667, 0.2185], ["Si", 0.3333, 0.1667, 0.2185], ["Si", 0.5, 0.5, 0.2185], ["Si", 0.6667, 0.8333, 0.2185], ["Si", 0.5, 1.0, 0.2185], ["Si", 0.6667, 0.3333, 0.2185], ["Si", 0.8333, 0.6667, 0.2185], ["Si", 0.8333, 0.1667, 0.2185], ["C", 0.1667, 0.6667, 0.2322], ["C", 0.3333, 0.0, 0.2322], ["C", 0.1667, 0.1667, 0.2322], ["C", 0.3333, 0.5, 0.2322], ["C", 0.5, 0.8333, 0.2322], ["C", 0.5, 0.3333, 0.2322], ["C", 0.6667, 0.6667, 0.2322], ["C", 0.8333, 0.0, 0.2322], ["C", 0.6667, 0.1667, 0.2322], ["C", 0.8333, 0.5, 0.2322], ["C", 0.0, 0.8333, 0.2322], ["C", 0.0, 0.3333, 0.2322], ["H", 0.1667, 0.6667, 0.2554], ["H", 0.3333, 0.0, 0.2554], ["H", 0.1667, 0.1667, 0.2554], ["H", 0.3333, 0.5, 0.2554], ["H", 0.5, 0.8333, 0.2554], ["H", 0.5, 0.3333, 0.2554], ["H", 0.6667, 0.6667, 0.2554], ["H", 0.8333, 0.0, 0.2554], ["H", 0.6667, 0.1667, 0.2554], ["H", 0.8333, 0.5, 0.2554], ["H", 0.0, 0.8333, 0.2554], ["H", 0.0, 0.3333, 0.2554], ["O", 0.5573, 0.4744, 0.9054], ["O", 0.3364, 0.6424, 0.8304], ["O", 0.8901, 0.3937, 0.8649], ["Si", 0.9885, 0.699, 0.804], ["Ti", 0.9155, 0.8159, 0.6653], ["Ti", 0.9658, 0.222, 0.654], ["O", 0.7351, 0.0726, 0.6708], ["O", 0.101, 0.6512, 0.8157], ["Si", 0.4998, 0.8336, 0.9515], ["Si", 0.8234, 0.799, 0.8445], ["Ti", 0.8504, 0.4834, 0.6564], ["O", 0.2032, 0.6905, 0.6812], ["O", 0.0735, 0.3503, 0.8248], ["O", 0.3808, 0.1005, 0.8155], ["O", 0.3247, 0.2736, 0.6784], ["O", 0.3572, 0.4101, 0.8509], ["O", 0.5629, 0.1169, 0.7753], ["O", 0.3082, 0.651, 0.6288], ["O", 0.3821, 0.7317, 0.7294], ["Ti", 0.368, 0.8464, 0.6978], ["Ti", 0.7373, 0.8443, 0.7824], ["O", 0.3779, 0.0047, 0.6786], ["O", 0.53, 0.3116, 0.8479], ["Si", 0.0282, 0.061, 0.8776], ["Si", 0.9975, 0.336, 0.9525], ["Si", 0.6061, 0.941, 0.6505], ["O", 0.8368, 0.1666, 0.6251], ["O", 0.3557, 0.6938, 0.9641], ["O", 0.4948, 0.8308, 0.674], ["O", 0.8527, 0.1912, 0.9654], ["O", 0.1411, 0.3347, 0.9647], ["O", 0.338, 0.4312, 0.7403], ["Ti", 0.5459, 0.4738, 0.8677], ["Ti", 0.1728, 0.023, 0.9414], ["Ti", 0.8287, 0.3586, 0.9025], ["O", 0.1308, 0.3297, 0.6304], ["O", 0.5787, 0.3702, 0.7882], ["O", 0.9422, 0.7676, 0.8292], ["Ti", 0.1816, 0.5515, 0.6577], ["O", 0.9994, 0.4803, 0.9657], ["Si", 0.254, 0.6732, 0.8049], ["O", 0.8082, 0.5008, 0.9153], ["O", 0.3329, 0.0356, 0.915], ["O", 0.013, 0.535, 0.629], ["O", 0.8836, 0.6282, 0.6797], ["O", 0.4983, 0.8808, 0.9186], ["O", 0.3086, 0.4913, 0.675], ["O", 0.9767, 0.3392, 0.9185], ["O", 0.4586, 0.2692, 0.7336], ["O", 0.8521, 0.5567, 0.7906], ["O", 0.7285, 0.1997, 0.824], ["Ti", 0.5783, 0.2182, 0.8096], ["O", 0.9645, 0.3792, 0.669], ["O", 0.3147, 0.8184, 0.784], ["O", 0.5694, 0.5042, 0.6846], ["O", 0.333, 0.1609, 0.6291], ["O", 0.664, 0.65, 0.7817], ["O", 0.8513, 0.1351, 0.7257], ["O", 0.1677, 0.8643, 0.9625], ["Ti", 0.6661, 0.4965, 0.9418], ["O", 0.0193, 0.0065, 0.9643], ["O", 0.8076, 0.6482, 0.9636], ["O", 0.5588, 0.0187, 0.7195], ["O", 0.9445, 0.1502, 0.8687], ["Ti", 0.6088, 0.4031, 0.7119], ["Ti", 0.4978, 0.0568, 0.9243], ["O", 0.0898, 0.9252, 0.6807], ["O", 0.8791, 0.9283, 0.7548], ["O", 0.6478, 0.1951, 0.9042], ["Ti", 0.2492, 0.0157, 0.6566], ["Ti", 0.7236, 0.158, 0.7043], ["O", 0.6647, 0.8539, 0.6306], ["O", 0.7879, 0.8904, 0.8204], ["O", 0.6428, 0.8358, 0.9644], ["O", 0.1605, 0.1077, 0.8534], ["Ti", 0.2617, 0.4427, 0.8203], ["O", 0.1534, 0.1614, 0.7348], ["O", 0.8358, 0.879, 0.6931], ["O", 0.8422, 0.6676, 0.6308], ["O", 0.701, 0.3634, 0.6307], ["O", 0.1844, 0.8633, 0.6299], ["O", 0.1118, 0.6378, 0.7472], ["O", 0.2427, 0.5422, 0.7833], ["O", 0.5261, 0.0019, 0.6291], ["Ti", 0.234, 0.5607, 0.7417], ["O", 0.3175, 0.164, 0.9642], ["O", 0.6527, 0.3383, 0.9632], ["O", 0.0968, 0.0738, 0.9091], ["O", 0.2896, 0.2972, 0.7986], ["Si", 0.1848, 0.8014, 0.7588], ["O", 0.297, 0.9217, 0.7369], ["Ti", 0.3245, 0.277, 0.7572], ["Ti", 0.3274, 0.2152, 0.8345], ["Si", 0.7026, 0.5238, 0.7753], ["O", 0.0376, 0.1669, 0.6859], ["O", 0.5165, 0.5003, 0.9637], ["Ti", 0.8993, 0.2575, 0.8445], ["O", 0.9017, 0.8931, 0.8726], ["O", 0.9789, 0.9778, 0.6324], ["O", 0.5972, 0.8796, 0.7723], ["O", 0.6799, 0.6464, 0.8523], ["O", 0.4721, 0.4786, 0.6314], ["O", 0.1227, 0.4202, 0.7161], ["O", 0.5032, 0.9864, 0.9655], ["Si", 0.4235, 0.4373, 0.6649], ["Ti", 0.2022, 0.3088, 0.7049], ["O", 0.7199, 0.5193, 0.7404], ["Ti", 0.9364, 0.0231, 0.7205], ["Ti", 0.4889, 0.9513, 0.7575], ["O", 0.0686, 0.8205, 0.7779], ["O", 0.713, 0.327, 0.6937]]}, "structure_after_r2scan": {"lattice_angstrom": [[9.228, 5.328, 0.0], [-9.228, 5.328, 0.0], [0.0, 0.0, 46.087]], "sites_fractional": [["Si", 0.0012, 0.5033, 0.5943], ["Si", 0.1673, 0.838, 0.5959], ["Si", 0.9989, 0.0037, 0.5944], ["Si", 0.1636, 0.3317, 0.5936], ["Si", 0.3286, 0.6619, 0.5942], ["Si", 0.3348, 0.1629, 0.5945], ["Si", 0.4939, 0.4917, 0.5969], ["Si", 0.6643, 0.8317, 0.5938], ["Si", 0.5037, 0.9984, 0.5945], ["Si", 0.6721, 0.3355, 0.5958], ["Si", 0.8343, 0.6718, 0.5957], ["Si", 0.8329, 0.1684, 0.5914], ["C", 0.1662, 0.67, 0.5814], ["C", 0.336, 0.9981, 0.5812], ["C", 0.1683, 0.1671, 0.581], ["C", 0.3326, 0.4972, 0.5814], ["C", 0.497, 0.8294, 0.5808], ["C", 0.5022, 0.3321, 0.5823], ["C", 0.6624, 0.6624, 0.5827], ["C", 0.8312, 0.9987, 0.5801], ["C", 0.6656, 0.1677, 0.5805], ["C", 0.8348, 0.5041, 0.5817], ["C", 0.0004, 0.8367, 0.5816], ["C", 0.0006, 0.3364, 0.5798], ["Si", 0.1665, 0.6677, 0.5402], ["Si", 0.3338, 0.9992, 0.5402], ["Si", 0.167, 0.1666, 0.54], ["Si", 0.3335, 0.4993, 0.5402], ["Si", 0.4989, 0.8323, 0.5399], ["Si", 0.5007, 0.3332, 0.5406], ["Si", 0.6653, 0.6651, 0.5407], ["Si", 0.833, 0.9993, 0.5396], ["Si", 0.6658, 0.167, 0.5398], ["Si", 0.8335, 0.5009, 0.5404], ["Si", 0.0002, 0.834, 0.5404], ["Si", 0.0004, 0.3344, 0.5394], ["C", 0.1667, 0.5, 0.5264], ["C", 0.3333, 0.8333, 0.5264], ["C", 0.1667, 1.0, 0.5264], ["C", 0.3333, 0.3333, 0.5264], ["C", 0.5, 0.6667, 0.5264], ["C", 0.5, 0.1667, 0.5264], ["C", 0.6667, 0.5, 0.5264], ["C", 0.8333, 0.8333, 0.5264], ["C", 0.6667, 1.0, 0.5264], ["C", 0.8333, 0.3333, 0.5264], ["C", 0.0, 0.6667, 0.5264], ["C", 0.0, 0.1667, 0.5264], ["Si", 0.1667, 0.5, 0.4854], ["Si", 0.3333, 0.8333, 0.4854], ["Si", 0.1667, 1.0, 0.4854], ["Si", 0.3333, 0.3333, 0.4854], ["Si", 0.5, 0.6667, 0.4854], ["Si", 0.5, 0.1667, 0.4854], ["Si", 0.6667, 0.5, 0.4854], ["Si", 0.8333, 0.8333, 0.4854], ["Si", 0.6667, 1.0, 0.4854], ["Si", 0.8333, 0.3333, 0.4854], ["Si", 0.0, 0.6667, 0.4854], ["Si", 0.0, 0.1667, 0.4854], ["C", 0.1667, 0.6667, 0.4717], ["C", 0.3333, 0.0, 0.4717], ["C", 0.1667, 0.1667, 0.4717], ["C", 0.3333, 0.5, 0.4717], ["C", 0.5, 0.8333, 0.4717], ["C", 0.5, 0.3333, 0.4717], ["C", 0.6667, 0.6667, 0.4717], ["C", 0.8333, 0.0, 0.4717], ["C", 0.6667, 0.1667, 0.4717], ["C", 0.8333, 0.5, 0.4717], ["C", 0.0, 0.8333, 0.4717], ["C", 0.0, 0.3333, 0.4717], ["Si", 0.1667, 0.6667, 0.4307], ["Si", 0.3333, 0.0, 0.4307], ["Si", 0.1667, 0.1667, 0.4307], ["Si", 0.3333, 0.5, 0.4307], ["Si", 0.5, 0.8333, 0.4307], ["Si", 0.5, 0.3333, 0.4307], ["Si", 0.6667, 0.6667, 0.4307], ["Si", 0.8333, 0.0, 0.4307], ["Si", 0.6667, 0.1667, 0.4307], ["Si", 0.8333, 0.5, 0.4307], ["Si", 0.0, 0.8333, 0.4307], ["Si", 0.0, 0.3333, 0.4307], ["C", 1.0, 0.5, 0.4172], ["C", 0.1667, 0.8333, 0.4172], ["C", 0.0, 0.0, 0.4172], ["C", 0.1667, 0.3333, 0.4172], ["C", 0.3333, 0.6667, 0.4172], ["C", 0.3333, 0.1667, 0.4172], ["C", 0.5, 0.5, 0.4172], ["C", 0.6667, 0.8333, 0.4172], ["C", 0.5, 1.0, 0.4172], ["C", 0.6667, 0.3333, 0.4172], ["C", 0.8333, 0.6667, 0.4172], ["C", 0.8333, 0.1667, 0.4172], ["Si", 1.0, 0.5, 0.3761], ["Si", 0.1667, 0.8333, 0.3761], ["Si", 0.0, 0.0, 0.3761], ["Si", 0.1667, 0.3333, 0.3761], ["Si", 0.3333, 0.6667, 0.3761], ["Si", 0.3333, 0.1667, 0.3761], ["Si", 0.5, 0.5, 0.3761], ["Si", 0.6667, 0.8333, 0.3761], ["Si", 0.5, 1.0, 0.3761], ["Si", 0.6667, 0.3333, 0.3761], ["Si", 0.8333, 0.6667, 0.3761], ["Si", 0.8333, 0.1667, 0.3761], ["C", 0.1667, 0.6667, 0.3624], ["C", 0.3333, 0.0, 0.3624], ["C", 0.1667, 0.1667, 0.3624], ["C", 0.3333, 0.5, 0.3624], ["C", 0.5, 0.8333, 0.3624], ["C", 0.5, 0.3333, 0.3624], ["C", 0.6667, 0.6667, 0.3624], ["C", 0.8333, 0.0, 0.3624], ["C", 0.6667, 0.1667, 0.3624], ["C", 0.8333, 0.5, 0.3624], ["C", 0.0, 0.8333, 0.3624], ["C", 0.0, 0.3333, 0.3624], ["H", 0.1667, 0.6667, 0.3392], ["H", 0.3333, 0.0, 0.3392], ["H", 0.1667, 0.1667, 0.3392], ["H", 0.3333, 0.5, 0.3392], ["H", 0.5, 0.8333, 0.3392], ["H", 0.5, 0.3333, 0.3392], ["H", 0.6667, 0.6667, 0.3392], ["H", 0.8333, 0.0, 0.3392], ["H", 0.6667, 0.1667, 0.3392], ["H", 0.8333, 0.5, 0.3392], ["H", 0.0, 0.8333, 0.3392], ["H", 0.0, 0.3333, 0.3392], ["Si", 0.9994, 0.4982, 0.001], ["Si", 0.1655, 0.8356, 0.9984], ["Si", 0.0025, 0.9999, 0.9994], ["Si", 0.1644, 0.3324, 0.0004], ["Si", 0.3342, 0.6677, 0.0001], ["Si", 0.3318, 0.1675, 0.0], ["Si", 0.5025, 0.4993, 0.9985], ["Si", 0.6656, 0.8325, 0.0005], ["Si", 0.4996, 0.9995, 0.0019], ["Si", 0.665, 0.3331, 0.9996], ["Si", 0.8308, 0.664, 0.9991], ["Si", 0.8355, 0.1683, 0.0009], ["C", 0.1669, 0.6684, 0.0124], ["C", 0.3331, 0.0004, 0.0134], ["C", 0.1663, 0.1676, 0.0139], ["C", 0.3343, 0.4999, 0.0122], ["C", 0.4998, 0.8333, 0.0148], ["C", 0.4992, 0.3327, 0.0134], ["C", 0.6663, 0.6669, 0.0133], ["C", 0.8339, 0.9995, 0.0126], ["C", 0.6667, 0.1671, 0.0132], ["C", 0.8325, 0.4989, 0.0134], ["C", 0.998, 0.8309, 0.0129], ["C", 0.0002, 0.3333, 0.0154], ["Si", 0.1667, 0.6674, 0.0541], ["Si", 0.3329, 0.9999, 0.0545], ["Si", 0.1665, 0.1669, 0.0545], ["Si", 0.3337, 0.4998, 0.054], ["Si", 0.4998, 0.833, 0.0551], ["Si", 0.4997, 0.3333, 0.0543], ["Si", 0.6666, 0.6666, 0.0543], ["Si", 0.8338, 0.9997, 0.0542], ["Si", 0.6667, 0.1672, 0.0546], ["Si", 0.833, 0.4998, 0.0544], ["Si", 0.9993, 0.8325, 0.0541], ["Si", 0.0, 0.3331, 0.0553], ["C", 0.1667, 0.5, 0.0682], ["C", 0.3333, 0.8333, 0.0682], ["C", 0.1667, 1.0, 0.0682], ["C", 0.3333, 0.3333, 0.0682], ["C", 0.5, 0.6667, 0.0682], ["C", 0.5, 0.1667, 0.0682], ["C", 0.6667, 0.5, 0.0682], ["C", 0.8333, 0.8333, 0.0682], ["C", 0.6667, 1.0, 0.0682], ["C", 0.8333, 0.3333, 0.0682], ["C", 0.0, 0.6667, 0.0682], ["C", 0.0, 0.1667, 0.0682], ["Si", 0.1667, 0.5, 0.1093], ["Si", 0.3333, 0.8333, 0.1093], ["Si", 0.1667, 1.0, 0.1093], ["Si", 0.3333, 0.3333, 0.1093], ["Si", 0.5, 0.6667, 0.1093], ["Si", 0.5, 0.1667, 0.1093], ["Si", 0.6667, 0.5, 0.1093], ["Si", 0.8333, 0.8333, 0.1093], ["Si", 0.6667, 1.0, 0.1093], ["Si", 0.8333, 0.3333, 0.1093], ["Si", 0.0, 0.6667, 0.1093], ["Si", 0.0, 0.1667, 0.1093], ["C", 0.1667, 0.6667, 0.1229], ["C", 0.3333, 0.0, 0.1229], ["C", 0.1667, 0.1667, 0.1229], ["C", 0.3333, 0.5, 0.1229], ["C", 0.5, 0.8333, 0.1229], ["C", 0.5, 0.3333, 0.1229], ["C", 0.6667, 0.6667, 0.1229], ["C", 0.8333, 0.0, 0.1229], ["C", 0.6667, 0.1667, 0.1229], ["C", 0.8333, 0.5, 0.1229], ["C", 0.0, 0.8333, 0.1229], ["C", 0.0, 0.3333, 0.1229], ["Si", 0.1667, 0.6667, 0.1639], ["Si", 0.3333, 0.0, 0.1639], ["Si", 0.1667, 0.1667, 0.1639], ["Si", 0.3333, 0.5, 0.1639], ["Si", 0.5, 0.8333, 0.1639], ["Si", 0.5, 0.3333, 0.1639], ["Si", 0.6667, 0.6667, 0.1639], ["Si", 0.8333, 0.0, 0.1639], ["Si", 0.6667, 0.1667, 0.1639], ["Si", 0.8333, 0.5, 0.1639], ["Si", 0.0, 0.8333, 0.1639], ["Si", 0.0, 0.3333, 0.1639], ["C", 1.0, 0.5, 0.1774], ["C", 0.1667, 0.8333, 0.1774], ["C", 0.0, 0.0, 0.1774], ["C", 0.1667, 0.3333, 0.1774], ["C", 0.3333, 0.6667, 0.1774], ["C", 0.3333, 0.1667, 0.1774], ["C", 0.5, 0.5, 0.1774], ["C", 0.6667, 0.8333, 0.1774], ["C", 0.5, 1.0, 0.1774], ["C", 0.6667, 0.3333, 0.1774], ["C", 0.8333, 0.6667, 0.1774], ["C", 0.8333, 0.1667, 0.1774], ["Si", 1.0, 0.5, 0.2185], ["Si", 0.1667, 0.8333, 0.2185], ["Si", 0.0, 0.0, 0.2185], ["Si", 0.1667, 0.3333, 0.2185], ["Si", 0.3333, 0.6667, 0.2185], ["Si", 0.3333, 0.1667, 0.2185], ["Si", 0.5, 0.5, 0.2185], ["Si", 0.6667, 0.8333, 0.2185], ["Si", 0.5, 1.0, 0.2185], ["Si", 0.6667, 0.3333, 0.2185], ["Si", 0.8333, 0.6667, 0.2185], ["Si", 0.8333, 0.1667, 0.2185], ["C", 0.1667, 0.6667, 0.2322], ["C", 0.3333, 0.0, 0.2322], ["C", 0.1667, 0.1667, 0.2322], ["C", 0.3333, 0.5, 0.2322], ["C", 0.5, 0.8333, 0.2322], ["C", 0.5, 0.3333, 0.2322], ["C", 0.6667, 0.6667, 0.2322], ["C", 0.8333, 0.0, 0.2322], ["C", 0.6667, 0.1667, 0.2322], ["C", 0.8333, 0.5, 0.2322], ["C", 0.0, 0.8333, 0.2322], ["C", 0.0, 0.3333, 0.2322], ["H", 0.1667, 0.6667, 0.2554], ["H", 0.3333, 0.0, 0.2554], ["H", 0.1667, 0.1667, 0.2554], ["H", 0.3333, 0.5, 0.2554], ["H", 0.5, 0.8333, 0.2554], ["H", 0.5, 0.3333, 0.2554], ["H", 0.6667, 0.6667, 0.2554], ["H", 0.8333, 0.0, 0.2554], ["H", 0.6667, 0.1667, 0.2554], ["H", 0.8333, 0.5, 0.2554], ["H", 0.0, 0.8333, 0.2554], ["H", 0.0, 0.3333, 0.2554], ["O", 0.5512, 0.4406, 0.9047], ["O", 0.361, 0.5982, 0.8291], ["O", 0.9064, 0.3749, 0.8632], ["Si", 0.0137, 0.6648, 0.8074], ["Ti", 0.9009, 0.741, 0.6685], ["Ti", 0.9787, 0.1742, 0.6494], ["O", 0.7382, 0.033, 0.6701], ["O", 0.1259, 0.6126, 0.8171], ["Si", 0.5017, 0.8287, 0.9517], ["Si", 0.8372, 0.7527, 0.8436], ["Ti", 0.8465, 0.4017, 0.6588], ["O", 0.1979, 0.6534, 0.6831], ["O", 0.087, 0.3127, 0.8235], ["O", 0.3914, 0.0521, 0.8161], ["O", 0.3094, 0.2324, 0.6772], ["O", 0.3625, 0.3627, 0.8498], ["O", 0.5813, 0.065, 0.7769], ["O", 0.3065, 0.6367, 0.6294], ["O", 0.3866, 0.6992, 0.7286], ["Ti", 0.3581, 0.8157, 0.6982], ["Ti", 0.7584, 0.7886, 0.7774], ["O", 0.3525, 0.9719, 0.6803], ["O", 0.5331, 0.2645, 0.849], ["Si", 0.0331, 0.026, 0.8764], ["Si", 0.9989, 0.3336, 0.9528], ["Si", 0.5987, 0.9185, 0.6498], ["O", 0.839, 0.1765, 0.6266], ["O", 0.3569, 0.6909, 0.9644], ["O", 0.4836, 0.8092, 0.6729], ["O", 0.8536, 0.1898, 0.9655], ["O", 0.1418, 0.3318, 0.9649], ["O", 0.3383, 0.3896, 0.7385], ["Ti", 0.5507, 0.4326, 0.8674], ["Ti", 0.1756, 0.0124, 0.9427], ["Ti", 0.8392, 0.3572, 0.9009], ["O", 0.1431, 0.325, 0.6296], ["O", 0.6164, 0.3264, 0.7905], ["O", 0.9621, 0.7134, 0.8353], ["Ti", 0.1785, 0.5191, 0.6571], ["O", 0.001, 0.4778, 0.9659], ["Si", 0.2764, 0.6339, 0.805], ["O", 0.8122, 0.496, 0.9138], ["O", 0.3462, 0.034, 0.9161], ["O", 0.0078, 0.5079, 0.6303], ["O", 0.8759, 0.5614, 0.6783], ["O", 0.5039, 0.8743, 0.9186], ["O", 0.3054, 0.4567, 0.6771], ["O", 0.9824, 0.3367, 0.9186], ["O", 0.4692, 0.2305, 0.7341], ["O", 0.8804, 0.5338, 0.7907], ["O", 0.7395, 0.1523, 0.8267], ["Ti", 0.591, 0.1667, 0.8108], ["O", 0.9853, 0.3477, 0.67], ["O", 0.3397, 0.7819, 0.785], ["O", 0.5616, 0.4495, 0.6856], ["O", 0.3345, 0.1457, 0.6294], ["O", 0.6698, 0.5925, 0.7783], ["O", 0.8495, 0.0597, 0.7261], ["O", 0.1689, 0.8565, 0.9631], ["Ti", 0.6711, 0.4896, 0.9422], ["O", 0.0235, 0.0032, 0.9645], ["O", 0.8117, 0.6416, 0.9637], ["O", 0.5638, 0.9823, 0.7188], ["O", 0.9599, 0.1267, 0.8694], ["Ti", 0.6183, 0.3557, 0.7117], ["Ti", 0.5098, 0.0529, 0.924], ["O", 0.0662, 0.903, 0.6833], ["O", 0.9004, 0.8598, 0.7494], ["O", 0.6627, 0.1927, 0.9041], ["Ti", 0.2398, 0.0101, 0.6589], ["Ti", 0.7388, 0.1072, 0.7054], ["O", 0.6592, 0.8376, 0.6294], ["O", 0.817, 0.8323, 0.8149], ["O", 0.6444, 0.832, 0.9647], ["O", 0.1647, 0.0659, 0.8522], ["Ti", 0.2752, 0.3973, 0.8188], ["O", 0.1592, 0.1203, 0.7327], ["O", 0.8057, 0.8009, 0.6924], ["O", 0.84, 0.6942, 0.6309], ["O", 0.7017, 0.3482, 0.6312], ["O", 0.1673, 0.8568, 0.6315], ["O", 0.1241, 0.6101, 0.7504], ["O", 0.2587, 0.5045, 0.7822], ["O", 0.5267, 0.9928, 0.6299], ["Ti", 0.2388, 0.5282, 0.7416], ["O", 0.3193, 0.1591, 0.9646], ["O", 0.6583, 0.336, 0.9636], ["O", 0.0968, 0.0393, 0.9081], ["O", 0.3057, 0.2541, 0.7967], ["Si", 0.2052, 0.7743, 0.7623], ["O", 0.3096, 0.8912, 0.7391], ["Ti", 0.3229, 0.2332, 0.7548], ["Ti", 0.3367, 0.1674, 0.834], ["Si", 0.7267, 0.4776, 0.775], ["O", 0.0277, 0.1309, 0.6857], ["O", 0.5223, 0.4967, 0.9634], ["Ti", 0.9169, 0.2337, 0.8453], ["O", 0.9, 0.8619, 0.8705], ["O", 0.9972, 0.0286, 0.6299], ["O", 0.6214, 0.8328, 0.7686], ["O", 0.6891, 0.6035, 0.8513], ["O", 0.4705, 0.4625, 0.6326], ["O", 0.1111, 0.3777, 0.7196], ["O", 0.5059, 0.9823, 0.9654], ["Si", 0.4181, 0.4013, 0.6654], ["Ti", 0.1897, 0.2727, 0.7054], ["O", 0.7407, 0.4616, 0.7402], ["Ti", 0.9413, 0.9536, 0.7147], ["Ti", 0.5089, 0.9051, 0.7568], ["O", 0.0998, 0.7983, 0.7839], ["O", 0.719, 0.2737, 0.6933]]}, "definitions": "The barrier for holes is the channel's valence edge less the insulator's, and that for electrons is the insulator's conduction edge less the channel's. By our own rule, the glass's valence edge passes over one filled level for every 20 anions, which in oxides usually puts it 0.2 to 0.7 eV under the highest, and with nitrogen can put it further. Its conduction edge passes over up to as many empty levels that are spread over fewer than ten atoms.", "run_times": ["r²SCAN and HSE06 on the channel's crystal (8 atoms): 8 s on 16 vCPUs (Intel Xeon).", "melt, quench and vibrations of the glass with PET-MAD, 6 runs (108 atoms): 1,566 to 6,342 s each on 4 vCPUs (AMD EPYC, Intel Xeon).", "r²SCAN relaxation of the glass in the DFT code, 6 runs (108 atoms): 240 to 844 s each on 16 vCPUs (AMD EPYC, Intel Xeon).", "levels of the glass in the DFT code, once with HSE06 and twice with dielectric-dependent PBE0, 6 runs (108 atoms): 323 to 597 s each on 16 vCPUs (AMD EPYC, Intel Xeon).", "melt and quench of the insulator on the channel with PET-MAD, 10 runs (279 atoms): 758 to 2,045 s each on 16 vCPUs (AMD EPYC, Intel Xeon).", "r²SCAN relaxation of the stack in the DFT code, 10 runs (375 atoms): 203 to 342 s each on 16 vCPUs (AMD EPYC, Intel Xeon)."]}